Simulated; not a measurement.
{"property": "hyperfine couplings of a paramagnetic defect, as ESR and ENDOR would see them", "host": "monoclinic HfO₂", "formula": "HfO2", "defect": "N on a site of O next to Y on a site of Hf", "symbol": "N_O–Y_Hf", "charge": 3, "spin_S": "1/2", "lies_on": "site 2 of O's 2 kinds (3 Hf at a mean 2.08 Å in the crystal)", "method": "Every coupling is calculated by DFT, and not measured, in the plane-wave PAW program VASP 6.6.1 (a patched build), with the tensors as in Szász, Hornos, Marsman and Gali (Phys. Rev. B 88, 075202). Each is under its method's name: the screened hybrid HSE06; DD-PBE0, an unscreened hybrid with a share of 1/ε∞ = 0.22 of exact exchange (with ε∞ from r²SCAN in our DFT code); the meta-GGA r²SCAN; or the GGA PBEsol. With less exact exchange a trapped carrier tends to spread further. The cell has 144 sites, on r²SCAN's lattice from our DFT code, with the Γ point alone, a cutoff of 400 eV and the PAW files Hf_sv, N, O and Y_sv. The starting structure and the spin came from an earlier search over sites, shapes and spins, in r²SCAN and HSE06 in our DFT code. HSE06 relaxed it at that spin, aiming at forces under 0.05 eV/Å. Each method was then made self-consistent at that one structure and spin, from HSE06's orbitals. The contact term includes VASP's perturbative term for the core's polarisation at N and O, which VASP finds with a GGA's potential in every method. It leaves out the frozen core's polarisation at Hf and Y. No quadrupole coupling is given for Hf, as the field gradient there depends too much on the PAW file or on spin–orbit coupling. The calculation is scalar-relativistic, with no spin–orbit coupling, and so has no g shift and no orbital term. It has no vibrations either. Nuclear spins, moments and abundances are from EasySpin's table, after Stone (IAEA INDC(NDS)-0658 and 0650).", "lab_check": "For nuclei other than transition-metal guests' own, the method passed its check against 73 measured couplings of 45 centres: HSE06's median error in a coupling's size was 7%, with 65 within 30%. DD-PBE0's was 7%, r²SCAN's 10% and PBEsol's 19%. HSE06's median error in 16 measured quadrupole couplings' sizes was 8%, and 58 of 71 centres had the point group of their source's model. Signs weren't checked, and many of the measured values were read from abstracts or from others' tables. Another 8 measured centres have no finished calculation.", "known_error": "In tests in HSE06 on a few centres, the largest coupling of the atom with the most spin changed by up to 7% in a cell twice as large (5 centres, in SiC, AlN, Si₃N₄ and HfO₂), by up to 3% with a higher cutoff and finer grids (9 centres), and by under 1% when relaxed further (10). In the first two of those tests, weaker couplings changed by up to 11% and 6%. All of those were at the Γ point. For five more centres in smaller cells of InGaZnO₄, In₂O₃ and ZnO, three of them at a mean-value point, the higher cutoff and finer grids changed none by over 4%. In narrower gaps the spin reaches further, and the errors are larger: for Se⁺ in Si, in PBEsol, 512 sites on a mesh changed the nearest Si's coupling by about 20%, and a weaker one by over a factor of two. Each PAW file was tested on a few small radicals or free ions, against all-electron X2C in PySCF in the same functional, with the coupling's operator by our own code. Each isotope below has VASP's error in a for the worst test with s-like spin, and for the worst with pure p or d spin, whose a comes from polarisation alone, where there was such a test. Those errors are percentages of the all-electron HSE06 value, and a positive one lies on the side away from zero. With p or d spin, much of r²SCAN's and PBEsol's difference from HSE06 in a is this error in the core's treatment, so b and the atoms' spins compare the functionals more fairly. The field gradients weren't tested in that way. Quadrupole couplings of B, Zn, Ga, Ge and In may be somewhat off. Searching 61 defects again, with three times the random moves, found a lower state at 7 of their 183 stable charges (4%).", "definitions": "Couplings are for H = S·A·I, with the state's whole spin S, and include the sign of the isotope's magnetic moment. The isotropic part a is the contact term. The axial part b is half of the dipolar principal value of largest size, so an axial tensor has a + 2b along its axis and a − b across it. At g = 2, 28.0 MHz splits a line by 1 mT. Vzz is the electric field gradient's principal value of largest size, and η is |Vxx − Vyy|/|Vzz|. In the methods other than HSE06, b and Vzz are from the principal values whose axes lie nearest to HSE06's. An atom's spin is the net spin, in electrons, of all the space that is nearer to it than to any other atom, so a vacancy's is shared among its neighbours. The parts by angular momentum are those within its PAW sphere, which misses much of a diffuse orbital and can take in some of a neighbour's. Places are in Å from the defect's middle. They and the axes are in the Cartesian frame of the primitive cell below. A small v is a vacancy.", "structure_in_HSE06": {"in_words": "One N lies between the sites, with 2 O at 1.34 to 1.36 Å, 2 Hf at 2.47 to 2.58 Å and 1 Y at 2.95 Å. One Y lies on a 7-fold site of Hf, with 6 O at 2.11 to 2.30 Å and 1 N at 2.95 Å. A 3-fold site of O is empty, 2.18 Å from the N and 2.32 Å from the Y. Those two atoms are 2.95 Å apart.", "atoms_as_element_x_y_z_spin": ["N 0.39 -1.49 -0.15 0.66", "Y -0.60 1.18 -0.92 0.00", "O 0.65 -0.73 -1.22 0.16", "O 0.94 -2.71 -0.41 0.11", "O -1.30 2.56 -2.35 0.00", "O 1.32 1.98 -0.42 0.00", "O -1.68 2.58 0.40 0.00", "O -1.95 -0.18 0.28 0.00", "Hf -1.08 -1.38 1.83 -0.01", "O -1.61 -0.12 -2.52 0.00", "Hf 2.20 1.51 1.37 0.00", "O -0.11 -0.35 3.36 0.00", "O 0.68 -2.41 2.16 0.01", "O -1.72 -2.78 0.38 0.02", "Hf 2.67 -1.60 -1.36 0.00", "O 0.72 2.73 2.08 0.00", "O -1.17 -2.76 -2.22 0.00", "O 2.60 -0.05 2.70 0.00"]}, "spin_on_all_atoms_by_element": {"HSE06": {"Hf": 0.01, "N": 0.66, "O": 0.32, "Y": 0.0}, "DD-PBE0": {"Hf": 0.02, "N": 0.66, "O": 0.33, "Y": 0.0}, "r²SCAN": {"Hf": 0.02, "N": 0.65, "O": 0.34, "Y": 0.0}, "PBEsol": {"Hf": 0.03, "N": 0.59, "O": 0.38, "Y": 0.0}}, "isotopes": {"¹⁴N": {"I": "1", "γ/2π_MHz/T": 3.078, "Q_barn": 0.02044, "natural_abundance_percent": 99.632, "tests_on_radicals": {"with s-like spin": {"all_electron_a_in_HSE06_MHz": 127, "VASP's_error_percent": {"HSE06": 2, "r²SCAN": 13, "PBEsol": 5}}, "with pure p spin": {"all_electron_a_in_HSE06_MHz": 26.2, "VASP's_error_percent": {"HSE06": 6, "r²SCAN": 67, "PBEsol": 22}}, "VASP's_error_in_b_in_HSE06_percent": 3}}, "⁸⁹Y": {"I": "1/2", "γ/2π_MHz/T": -2.095, "natural_abundance_percent": 100.0, "tests_on_radicals": {"with pure d spin": "none", "with s-like spin": {"all_electron_a_in_HSE06_MHz": -782, "VASP's_error_percent": {"HSE06": 3, "r²SCAN": 4, "PBEsol": 3}}, "VASP's_error_in_b_in_HSE06_percent": 8}}, "¹⁷O": {"I": "5/2", "γ/2π_MHz/T": -5.774, "Q_barn": -0.0256, "natural_abundance_percent": 0.038, "tests_on_radicals": {"with s-like spin": {"all_electron_a_in_HSE06_MHz": -275, "VASP's_error_percent": {"HSE06": 3, "r²SCAN": 15, "PBEsol": 6}}, "with pure p spin": {"all_electron_a_in_HSE06_MHz": -58.8, "VASP's_error_percent": {"HSE06": 5, "r²SCAN": 69, "PBEsol": 19}}, "VASP's_error_in_b_in_HSE06_percent": 2}}, "¹⁷⁷Hf": {"I": "7/2", "γ/2π_MHz/T": 1.728, "Q_barn": 3.37, "natural_abundance_percent": 18.6, "tests_on_radicals": {"with pure d spin": "none", "with s-like spin": {"all_electron_a_in_HSE06_MHz": 511, "VASP's_error_percent": {"HSE06": 10, "r²SCAN": 10, "PBEsol": 12}}, "VASP's_error_in_b_in_HSE06_percent": -7}}}, "about_the_shells": "No symmetry was imposed on the runs. The approximate point group has those of the crystal's operations that keep the nearby atoms within 0.07 Å (0.2 Å in a flexible network, if its bonds match), and the main spins and their couplings within 15%, in HSE06 or on a mesh if one was run. Spins and tensors are averaged over it, since the supercell and its k-point often have less symmetry than the defect. Where they split like nuclei by more than that, the group found is too low. A shell is the nuclei of one element that lie about as far from the defect's middle and whose principal values match within about 5% of the largest, by symmetry or by chance. Its values are their mean, and its place, neighbours and axis are those of one of them. Only the defect's own atoms, those with the most spin and the most strongly coupled are given, and none that lies nearly as close to the defect's image in the next cell. The values are for one frozen structure, whose spin can be gathered on fewer atoms than ESR finds. A real centre that hops or tunnels between like distortions shows their average, and one on another of the host's sites may differ.", "approximate_point_group": "C1", "shells": [{"nucleus": "¹⁴N", "count": 1, "role": "the defect's own and the one with the most spin in HSE06", "place_Å": "0.39 -1.49 -0.15", "neighbours": "2 O at 1.34 to 1.36 Å, 2 Hf at 2.47 to 2.58 Å and 1 Y at 2.95 Å", "spin_on_each_atom": {"HSE06": 0.664, "DD-PBE0": 0.657, "r²SCAN": 0.647, "PBEsol": 0.594}, "spin_in_its_sphere_in_HSE06": {"s": 0.023, "p": 0.486}, "isotropic_a_MHz": {"HSE06": 43.0, "DD-PBE0": 40.5, "r²SCAN": 59.3, "PBEsol": 24.6}, "core's_part_of_a_in_HSE06_MHz": -40.8, "axial_b_MHz": {"HSE06": 41.2, "DD-PBE0": 40.8, "r²SCAN": 41.2, "PBEsol": 36.1}, "principal_values_in_HSE06_MHz": [125, 2.56, 0.9], "axis_of_b_in_HSE06": "0.86 0.30 0.40", "quadrupole_coupling_eQVzz/h_MHz": {"HSE06": 4.94, "DD-PBE0": 4.94, "r²SCAN": 4.95, "PBEsol": 4.84}, "η_in_HSE06": 0.41}, {"nucleus": "⁸⁹Y", "count": 1, "role": "the defect's own", "place_Å": "-0.60 1.18 -0.92", "from_the_nearest_atom_with_the_most_spin_Å": 2.95, "neighbours": "6 O at 2.11 to 2.30 Å and 1 N at 2.95 Å", "spin_on_each_atom": {"HSE06": -0.001, "DD-PBE0": -0.001, "r²SCAN": -0.001, "PBEsol": 0.0}, "spin_in_its_sphere_in_HSE06": {"p": -0.001, "d": -0.001}, "isotropic_a_MHz": {"HSE06": 0.82, "DD-PBE0": 0.81, "r²SCAN": 0.98, "PBEsol": 0.85}, "axial_b_MHz": {"HSE06": -0.12, "DD-PBE0": -0.13, "r²SCAN": -0.12, "PBEsol": -0.12}, "principal_values_in_HSE06_MHz": [0.99, 0.91, 0.57], "axis_of_b_in_HSE06": "-0.22 0.90 -0.37"}, {"nucleus": "¹⁷O", "count": 1, "place_Å": "0.65 -0.73 -1.22", "from_the_nearest_atom_with_the_most_spin_Å": 1.34, "neighbours": "1 N at 1.34 Å, 2 Hf at 2.20 to 2.49 Å and 1 Y at 2.30 Å", "spin_on_each_atom": {"HSE06": 0.159, "DD-PBE0": 0.16, "r²SCAN": 0.161, "PBEsol": 0.171}, "spin_in_its_sphere_in_HSE06": {"s": 0.003, "p": 0.121}, "isotropic_a_MHz": {"HSE06": -18.1, "DD-PBE0": -16.9, "r²SCAN": -27.4, "PBEsol": -7.83}, "core's_part_of_a_in_HSE06_MHz": 22.7, "axial_b_MHz": {"HSE06": -30.0, "DD-PBE0": -30.0, "r²SCAN": -29.7, "PBEsol": -29.8}, "principal_values_in_HSE06_MHz": [-78.1, 13.1, 10.6], "axis_of_b_in_HSE06": "0.83 0.31 0.46", "quadrupole_coupling_eQVzz/h_MHz": {"HSE06": -11.7, "DD-PBE0": -11.7, "r²SCAN": -11.7, "PBEsol": -10.9}, "η_in_HSE06": 0.33}, {"nucleus": "¹⁷O", "count": 1, "place_Å": "0.94 -2.71 -0.41", "from_the_nearest_atom_with_the_most_spin_Å": 1.36, "neighbours": "1 N at 1.36 Å and 3 Hf at 2.26 to 2.36 Å", "spin_on_each_atom": {"HSE06": 0.112, "DD-PBE0": 0.114, "r²SCAN": 0.115, "PBEsol": 0.123}, "spin_in_its_sphere_in_HSE06": {"s": 0.002, "p": 0.083}, "isotropic_a_MHz": {"HSE06": -13.7, "DD-PBE0": -12.8, "r²SCAN": -21.3, "PBEsol": -6.05}, "core's_part_of_a_in_HSE06_MHz": 15.6, "axial_b_MHz": {"HSE06": -21.9, "DD-PBE0": -22.0, "r²SCAN": -21.8, "PBEsol": -22.0}, "principal_values_in_HSE06_MHz": [-57.5, 9.38, 6.97], "axis_of_b_in_HSE06": "0.85 0.33 0.42", "quadrupole_coupling_eQVzz/h_MHz": {"HSE06": -12.3, "DD-PBE0": -12.2, "r²SCAN": -12.2, "PBEsol": -11.3}, "η_in_HSE06": 0.41}, {"nucleus": "¹⁷⁷Hf", "count": 1, "place_Å": "-0.68 -4.30 -0.83", "from_the_nearest_atom_with_the_most_spin_Å": 3.08, "neighbours": "7 O at 2.03 to 2.31 Å", "spin_on_each_atom": {"HSE06": 0.009, "DD-PBE0": 0.009, "r²SCAN": 0.01, "PBEsol": 0.012}, "spin_in_its_sphere_in_HSE06": {"s": 0.001, "p": 0.001, "d": 0.006}, "isotropic_a_MHz": {"HSE06": 21.2, "DD-PBE0": 21.6, "r²SCAN": 22.7, "PBEsol": 25.7}, "axial_b_MHz": {"HSE06": 1.95, "DD-PBE0": 2.0, "r²SCAN": 1.97, "PBEsol": 2.38}, "principal_values_in_HSE06_MHz": [25.1, 19.4, 19.1], "axis_of_b_in_HSE06": "0.72 0.68 0.15"}, {"nucleus": "¹⁷⁷Hf", "count": 1, "place_Å": "2.67 -1.60 -1.36", "from_the_nearest_atom_with_the_most_spin_Å": 2.58, "neighbours": "7 O at 2.02 to 2.26 Å and 1 N at 2.58 Å", "spin_on_each_atom": {"HSE06": 0.001, "DD-PBE0": 0.001, "r²SCAN": 0.002, "PBEsol": 0.005}, "spin_in_its_sphere_in_HSE06": {"d": -0.001}, "isotropic_a_MHz": {"HSE06": 15.9, "DD-PBE0": 16.5, "r²SCAN": 16.9, "PBEsol": 20.9}, "axial_b_MHz": {"HSE06": 1.1, "DD-PBE0": 1.12, "r²SCAN": 1.09, "PBEsol": 1.31}, "principal_values_in_HSE06_MHz": [18.1, 15.3, 14.3], "axis_of_b_in_HSE06": "0.96 -0.05 0.28"}, {"nucleus": "¹⁷O", "count": 1, "place_Å": "-1.72 -2.78 0.38", "from_the_nearest_atom_with_the_most_spin_Å": 2.53, "neighbours": "4 Hf at 2.12 to 2.26 Å", "spin_on_each_atom": {"HSE06": 0.018, "DD-PBE0": 0.018, "r²SCAN": 0.02, "PBEsol": 0.022}, "spin_in_its_sphere_in_HSE06": {"s": 0.001, "p": 0.014}, "isotropic_a_MHz": {"HSE06": -9.56, "DD-PBE0": -9.48, "r²SCAN": -10.5, "PBEsol": -9.14}, "core's_part_of_a_in_HSE06_MHz": 2.27, "axial_b_MHz": {"HSE06": -3.24, "DD-PBE0": -3.27, "r²SCAN": -3.57, "PBEsol": -3.65}, "principal_values_in_HSE06_MHz": [-16.0, -6.35, -6.29], "axis_of_b_in_HSE06": "0.79 0.52 -0.32", "quadrupole_coupling_eQVzz/h_MHz": {"HSE06": -0.97, "DD-PBE0": -0.97, "r²SCAN": -0.96, "PBEsol": -0.92}, "η_in_HSE06": 0.65}, {"nucleus": "¹⁷⁷Hf", "count": 1, "place_Å": "-0.15 -1.28 -3.51", "from_the_nearest_atom_with_the_most_spin_Å": 3.41, "neighbours": "7 O at 2.03 to 2.49 Å", "spin_on_each_atom": {"HSE06": 0.006, "DD-PBE0": 0.006, "r²SCAN": 0.007, "PBEsol": 0.009}, "spin_in_its_sphere_in_HSE06": {"p": 0.001, "d": 0.004}, "isotropic_a_MHz": {"HSE06": 7.36, "DD-PBE0": 7.56, "r²SCAN": 8.3, "PBEsol": 10.1}, "axial_b_MHz": {"HSE06": 1.16, "DD-PBE0": 1.19, "r²SCAN": 1.21, "PBEsol": 1.43}, "principal_values_in_HSE06_MHz": [9.68, 6.24, 6.15], "axis_of_b_in_HSE06": "0.38 0.25 0.89"}], "agreement_between_methods": {"about": "Each is against HSE06. The overlap is 1 − Σ|s − s′|/Σ(|s| + |s′|) over all atoms, and is 1 where their spins are the same. The counts and the mean are over the shells above that have a principal value of 5 MHz or more in HSE06, and the mean is of the changes' sizes, in the principal value whose axis lies nearest to that of HSE06's largest. DD-PBE0 has nearly HSE06's share of exact exchange in this host, so their agreement is little test.", "DD-PBE0": {"overlap_of_the_atoms'_spins": 0.99, "shells_with_the_same_sign_of_a": "7 of 7", "same_strongest_shell": true, "mean_change_in_the_largest_principal_value_percent": 2}, "r²SCAN": {"overlap_of_the_atoms'_spins": 0.98, "shells_with_the_same_sign_of_a": "7 of 7", "same_strongest_shell": true, "mean_change_in_the_largest_principal_value_percent": 10}, "PBEsol": {"overlap_of_the_atoms'_spins": 0.93, "shells_with_the_same_sign_of_a": "7 of 7", "same_strongest_shell": true, "mean_change_in_the_largest_principal_value_percent": 20}}, "host_crystal": {"space_group": "P2_1/c", "primitive_cell_Å": ["5.1136 0.0000 -0.0068", "0.0000 5.1816 0.0000", "-0.8647 0.0000 5.2237"], "supercell_matrix": [[-1, 2, -1], [1, 2, 1], [2, -1, -1]], "nearest_image_Å": 12.4}, "run_times": ["a rough start in PBEsol or PBEsol+U, an HSE06 relaxation, and the couplings in HSE06 and then in the three other methods, in VASP (144 atoms): 8,355 s on 16 vCPUs (Intel Xeon)."]}